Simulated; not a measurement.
{"step": "Mo((CH3)3CN)2(N(CH3)2)2* + O* → Mo(CH3C(CH2)(CH3)N)((CH3)3CN)(N(CH3)2)2* + OH*", "face": "Mo(110)", "about": "Part of a network of reactions for the thermal atomic layer deposition of Mo on itself. The slab was cut from the crystal at rev-vdW-DF2's lattice (a = 3.149 Å), and is 6.7 Å thick, with its lowest 50% of atoms held. In rev-vdW-DF2's tests of this slab with Cl, CO and an adatom, a finer k-mesh than the energies' moved an energy of adsorption by up to 0.03 eV (1.5%), a wider cell (where the site was the same) by 0.02 eV (0.8%), and more held layers by 0.02 eV (0.9%), where the percentages are of those energies' mean size. ", "method": "Plane-wave PAW DFT in our DFT code. rev-vdW-DF2 made the structures and vibrations, from starts that learned potentials proposed, and r²SCAN+rVV10, optB88-vdW and RPBE are single points on those structures. optB88-vdW is close kin to rev-vdW-DF2, so their agreement shows little, and RPBE has no dispersion, so it binds large fragments too weakly. A star marks what is adsorbed. Each fragment is alone in its cell on a clean face, where a film that grows is crowded and rough. Energies are electronic, with no zero-point energy unless they say so. The slab is Mo100, with its lowest 50 atoms held, in a cell of 1.75 nm² by 25 Å, with a dipole correction. Its k-mesh is 2×2 shifted for structures and 3×3 for energies, which are extrapolated from a Gaussian smearing of 0.2 eV. Each energy had a search for lower electronic states. rev-vdW-DF2's also tested for a magnet, and the other methods have spin only where it found one. Wavenumbers are with the slab held still, so by the reduced mass the stretch of a bond to one of its atoms is too low, by up to about half where that atom is much the lighter. Reactants and products are each at their lowest found, and apart, from runs that aren't among those timed here. For a metal complex that any cycle doses, a whole silane, H2, O2, O3 and N2O, that is only among the forms in which it lands from the gas. Atoms count as bonded within 1.22 times the sum of their covalent radii plus 0.1 Å, and hollows of different stacking aren't told apart.", "search": "The learned potential PET-MAD began 18 scans and 40 guesses with the bonds half made, and refined the lowest, which it also tried at 24 other places. Another learned potential climbed from 32 copies of the lowest tops. DFT tried 2 of the lowest paths, and a lower one may exist. Moves between sites and conformers are taken to be faster than the step. One calculator jumped between all these structures, which is the likely cause of any warning on its trajectory's energy.", "known_errors": ["Against 15 barriers of small molecules on Ru, Rh, Ir and NiAl, derived from measurements (three are those of functionals that match molecular beams, one of them RPBE), the mean absolute error was 0.41 eV (46% of the mean size) in rev-vdW-DF2, 0.50 (55%) in r²SCAN+rVV10, 0.35 (39%) in optB88-vdW and 0.16 (18%) in RPBE. On average rev-vdW-DF2 put the 7 from the gas 0.56 eV (77%) too low, the 5 splittings on the surface 0.29 eV (31%) too low and the 3 recombinations 0.28 eV (22%) too high. In rev-vdW-DF2, 29 differences between them of over 0.2 eV (0.87 on average) were 58% off, and 86% had the right sign. So rev-vdW-DF2 missed our pass mark (0.2 eV and 25%, with differences under 50% off and 85% right in sign). RPBE met it. Trends between faces are barely tested. No measured case had a halogen, a precursor or a large ligand, or was on Mo or a silicide.", "In all 26 whole reactions that were checked against tabulated enthalpies (of metal halides, carbonyls and RuO₄), all four methods put the way from the gaseous precursor to the film too far uphill, by a mean 1.6 to 1.9 eV a molecule (47% to 57% of the mean size). Their spread doesn't show this error, and how it's shared among the steps is unknown.", "A random 162 steps were searched again on PET-MAD alone, about three times as hard and from another seed. In rev-vdW-DF2 its top was over 0.1 eV lower (about 14% of a typical barrier) in 24, and that much higher in 11. Only 10 of the lower ones were converged saddles that lead to the products, and those were at most 0.5 eV lower.", "As a test of the program alone, VASP made r²SCAN+rVV10 single points on the same structures for 1099 steps of smaller fragments without spin. Its barriers differed from our DFT code's by a mean 0.004 eV (0.6% of their mean size), and by at most 0.03."], "outcome": "The top is a saddle that was converged on DFT's forces, with a negative curvature along its mode. DFT relaxations from its two sides gave the structures before and after it. Those could stop at 0.05 eV/Å, so either may be a shelf and no true minimum.", "top_above_the_reactants_eV": {"rev-vdW-DF2": 1.59, "r²SCAN+rVV10": 1.66, "optB88-vdW": 1.64, "RPBE": 1.47, "range": "0.19 eV, 12% of their mean size (0.07 eV without RPBE)"}, "reaction_energy_eV": {"rev-vdW-DF2": 0.72, "r²SCAN+rVV10": 0.67, "optB88-vdW": 0.87, "RPBE": 1.07, "range": "0.40 eV, 48% of their mean size (0.20 eV without RPBE)", "signs": "agree"}, "rates": {"about": "By transition-state theory, at kT/h over the highest in free energy of the top and the two sides, with no tunnelling, diffusion or count of equivalent paths. Where two fragments meet, a constant is per site, and is to be multiplied by both coverages. The adsorbate's atoms vibrate harmonically on a rigid slab, with imaginary modes and those under 50 cm⁻¹ raised to that, which understates the entropy of what is loosely bound.", "°C": [200, 300, 400], "forward": {"rev-vdW-DF2_zero_point_change_to_the_top_eV": -0.17, "rev-vdW-DF2_prefactor_over_the_top_at_300_°C_per_s": "3.9e+12", "log10_rate_constant_per_s": {"rev-vdW-DF2": [-2.6, 0.1, 2.0], "r²SCAN+rVV10": [-3.4, -0.5, 1.4], "optB88-vdW": [-3.1, -0.3, 1.6], "RPBE": [-1.3, 1.1, 2.9], "range": [2.1, 1.6, 1.5], "range_without_RPBE": [0.8, 0.6, 0.6]}}, "backward": {"rev-vdW-DF2_zero_point_change_to_the_top_eV": -0.08, "rev-vdW-DF2_prefactor_over_the_top_at_300_°C_per_s": "8.5e+12", "log10_rate_constant_per_s": {"rev-vdW-DF2": [4.5, 6.0, 7.0], "r²SCAN+rVV10": [3.1, 4.8, 6.0], "optB88-vdW": [5.6, 6.8, 7.8], "RPBE": [9.5, 10.1, 10.5], "range": [6.4, 5.3, 4.5], "range_without_RPBE": [2.5, 2.0, 1.8]}}}, "in_rev-vdW-DF2": {"apart": {"Mo((CH3)3CN)2(N(CH3)2)2*": "Mo to 4 Mo; N to 1 Mo (×4)", "O*": "O to 3 Mo", "Mo(CH3C(CH2)(CH3)N)((CH3)3CN)(N(CH3)2)2*": "Mo to 4 Mo; C to 3 Mo; H to 1 Mo; C to 1 Mo; N to 3 Mo; N to 2 Mo; N to 1 Mo", "OH*": "O to 3 Mo"}, "along_the_path": {"before": {"eV_against_the_top_on_the_structures_mesh": -1.45, "parting_C16–H18_Å": 1.11, "forming_H18–O48_Å": 2.55, "bonded": "Mo to 4 Mo; H to 1 Mo; N to 1 Mo (×3); O to 3 Mo"}, "top": {"eV_against_the_top_on_the_structures_mesh": 0.0, "parting_C16–H18_Å": 1.46, "forming_H18–O48_Å": 1.22, "bonded": "Mo to 4 Mo; H to 1 Mo (×3); N to 1 Mo (×3); C to 2 Mo; O to 3 Mo"}, "after": {"eV_against_the_top_on_the_structures_mesh": -0.64, "parting_C16–H18_Å": 2.78, "forming_H18–O48_Å": 0.98, "bonded": "Mo to 4 Mo; H to 1 Mo (×2); N to 1 Mo (×3); C to 2 Mo; O to 3 Mo"}}, "at_the_top": {"bonds_to_the_slab_Å": {"Mo1–Mo(s)": [2.7, 2.78, 2.82, 3.17], "H13–Mo(s)": [2.17], "N15–Mo(s)": [1.97], "C16–Mo(s)": [2.49, 2.69], "H17–Mo(s)": [2.07], "H18–Mo(s)": [2.0], "N29–Mo(s)": [2.0], "N34–Mo(s)": [2.14], "O48–Mo(s)": [2.07, 2.09, 2.3]}, "own_bonds_Å": {"C2–C6": 1.54, "C6–C7": 1.54, "C6–C11": 1.54, "Mo1–N15": 2.03, "C6–N15": 1.48, "C16–C20": 1.55, "C20–C21": 1.54, "C20–C25": 1.54, "Mo1–N29": 1.97, "C20–N29": 1.48, "Mo1–N34": 2.5, "C30–N34": 1.47, "N34–C35": 1.46, "Mo1–N43": 2.0, "C39–N43": 1.45, "N43–C44": 1.45, "H18–O48": 1.22}, "bader_charge_e": -2.37, "bader_charges_e": {"Mo1": 1.33, "C2": 0.02, "C6": 0.36, "C7": 0.02, "C11": -0.01, "N15": -1.11, "C16": -0.37, "C20": 0.37, "C21": 0.0, "C25": 0.01, "N29": -1.13, "C30": 0.3, "N34": -1.07, "C35": 0.31, "C39": 0.33, "N43": -1.06, "C44": 0.34, "O48": -1.14}, "work_function_eV": {"clean": 4.84, "with_it": 3.66}, "d_band_centre_of_the_bonded_atoms_when_clean_eV": -0.2, "largest_move_of_a_slab_atom_Å": 0.33, "wavenumbers_cm-1": "1306i 53 65 71 86 96 102 118 122 133 136 151 165 170 177 192 198 208 221 224 232 237 239 251 260 262 274 282 288 293 300 307 314 330 348 356 382 384 389 397 406 412 451 476 494 499 507 516 518 570 582 601 690 769 808 863 887 893 894 901 911 931 937 952 959 966 983 996 1004 1025 1033 1047 1048 1088 1094 1105 1107 1128 1141 1147 1168 1169 1171 1181 1208 1216 1278 1311 1329 1332 1352 1353 1362 1369 1374 1380 1388 1392 1394 1395 1396 1408 1413 1419 1423 1425 1430 1435 1438 1441 1444 1452 1456 1460 1554 2533 2654 2665 2781 2804 2805 2826 2840 2856 2863 2870 2879 2892 2917 2935 2954 2956 2958 2960 2965 2980 2992 3015 3020 3030 3037 3061 3063 3071", "structure_Å": "Mo1 0.00 0.00 2.28; C2 2.24 -1.27 4.73; H3 2.85 -1.83 5.45; H4 1.19 -1.41 5.00; H5 2.48 -0.20 4.84; C6 2.55 -1.75 3.31; C7 2.50 -3.29 3.28; H8 1.48 -3.68 3.41; H9 3.14 -3.72 4.06; H10 2.90 -3.68 2.31; C11 3.99 -1.31 2.99; H12 4.69 -1.57 3.80; H13 4.39 -1.89 2.11; H14 4.05 -0.23 2.80; N15 1.63 -1.21 2.29; C16 -1.70 -3.79 2.26; H17 -0.58 -3.86 2.05; H18 -2.71 -4.76 1.85; H19 -1.75 -4.59 3.04; C20 -1.92 -2.44 2.97; C21 -3.42 -2.28 3.29; H22 -3.60 -1.46 3.99; H23 -3.80 -3.22 3.74; H24 -4.02 -2.11 2.37; C25 -1.18 -2.44 4.31; H26 -1.23 -1.44 4.79; H27 -0.12 -2.70 4.17; H28 -1.63 -3.17 5.00; N29 -1.39 -1.38 2.09; C30 -3.20 1.09 2.97; H31 -3.50 0.10 2.61; H32 -3.06 1.05 4.07; H33 -4.04 1.80 2.78; N34 -1.98 1.53 2.30; C35 -1.71 2.89 2.76; H36 -1.78 2.98 3.86; H37 -2.48 3.62 2.37; H38 -0.71 3.23 2.45; C39 1.99 2.03 3.58; H40 1.79 3.12 3.51; H41 2.58 1.75 2.69; H42 2.61 1.86 4.48; N43 0.76 1.27 3.63; C44 0.08 1.44 4.90; H45 -0.06 2.51 5.15; H46 -0.91 0.96 4.89; H47 0.67 0.99 5.73; O48 -3.30 -5.71 1.36; Mo(s) -1.98 1.31 0.17; Mo(s) -1.22 -1.31 0.10; Mo(s) 0.68 1.29 0.01; Mo(s) 1.56 -1.21 0.32; Mo(s) 4.32 -1.28 0.03; Mo(s) -0.22 -3.90 0.01; Mo(s) -2.93 -3.82 0.09; Mo(s) -4.80 -6.39 0.07; Mo(s) -1.98 -6.54 0.00"}}, "notes": ["Whatever has over nine atoms other than H is in a wider cell than the rest. Each energy is taken against its own cell's clean slab."], "run_times": ["a search for a fragment's poses with the learned potential PET-MAD (147 atoms): 1,526 s on 16 vCPUs (AMD EPYC).", "a search for a step's saddles with the learned potential PET-MAD (148 atoms): 2,652 s on 16 vCPUs (AMD EPYC).", "rev-vdW-DF2 search for a saddle and its ends in our DFT code, with the learned potential PET-MAD choosing the steps, 2 runs (148 atoms): 1,172 to 1,303 s each on 16 vCPUs (AMD EPYC).", "rev-vdW-DF2 relaxation of a slab in our DFT code (100 atoms): 112 s on 16 vCPUs (AMD EPYC).", "rev-vdW-DF2 single point on a slab in our DFT code, with a search for lower electronic states, 2 runs (100 atoms): 64 to 610 s each on 16 vCPUs (AMD EPYC).", "r²SCAN+rVV10 single point on a slab in our DFT code, with a search for lower electronic states, 2 runs (100 to 148 atoms): 253 to 484 s each on 16 vCPUs (AMD EPYC).", "optB88-vdW single point on a slab in our DFT code, with a search for lower electronic states, 2 runs (100 to 148 atoms): 78 to 116 s each on 16 vCPUs (AMD EPYC).", "RPBE single point on a slab in our DFT code, with a search for lower electronic states, 2 runs (100 to 148 atoms): 63 to 98 s each on 16 vCPUs (AMD EPYC).", "searches for saddles and their ends with a learned potential, and not DFT (148 atoms): 30 s on one shared H100.", "a run of our DFT code that needed more memory (148 atoms): 268 s on 16 vCPUs (AMD EPYC).", "rev-vdW-DF2 single point on a slab in our DFT code, with a search for lower electronic states (148 atoms): 252 s on 32 vCPUs (AMD EPYC).", "rev-vdW-DF2 force constants of an adsorbate by finite differences in our DFT code, 8 runs (148 atoms): 1,174 to 1,591 s each on 16 vCPUs (AMD EPYC)."]}